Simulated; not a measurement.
{"material": "amorphous SiO₂/largely crystalline HfO₂ with an oxide layer of 75% Ba and 25% Sc", "family": "dipole layers between amorphous silica and largely crystalline hafnia", "design": {"dopant": "Ba", "codopant": "Sc", "share": 25}, "added_cations_1e14_per_cm2": {"Ba": 5.44, "Sc": 1.81}, "method": "Learned potentials made this structure. NEP89 quenched the two films, and PET-MAD relaxed them, and then, with every mass set to 25 u, melted the middle of the stack at 5000 K, held it at 3200 K for 4.5 ps, cooled it to 1400 K in 9 ps and then to 100 K, and relaxed it. r²SCAN at 500 eV (PAW, Γ point, dipole correction) then relaxed it for up to 12 steps, towards 0.12 eV/Å. Atoms tagged 0 stayed where the potentials put them, and those tagged 2 moved as one body. The undoped stacks' and crystalline oxides' values were calculated beforehand in the DFT code, with the same PAW files. A threshold shift is the vacuum step of a blank, which is the same stack with a layer of HfO₂, less this stack's.", "check_against_measurements": "This method missed its check: for six elements, differences between mean shifts were 0.32 V off, where 0.25 was allowed and predicting no change gives 0.44. That supports a large change's direction, and not its size. The other quantities are unchecked. No measured shift was compared for Ba. Measured with Sc alone, in other stacks: −0.05 V for a whole film of its oxide, with fixed charge taken out (Adachi et al., ECS Transactions 11(4), 157, 2007).", "limits": "There is no silicon channel, gate metal or fixed charge, and the layer was put at the interface by hand. The potentials have no explicit long-range electrostatics. PET-MAD's energies favour large dipoles more than r²SCAN's do, so it probably exaggerates differences between layers. The slab's free faces can set its gap. The melt's height is fixed by an assumed volume for each oxide, which the added thickness mostly repeats.", "note": "This is one small glass. Its step scatters from glass to glass by 0.6 to 1.2 V, depending on the layer, so only the mean of many is a prediction. A state's shares are as the DFT code divides it among the atoms, and another division would give other shares.", "zero_of_the_shifts": "The blank only adds HfO₂ to HfO₂, which should shift nothing, yet its vacuum step lies 0.26 ± 0.05 V from that of the stack with no layer, for an unknown cause. So the zero of these shifts is unsure by about that much, and those from the blank were mostly more negative than the measured ones.", "threshold_shift_of_all_cells_V": {"mean": -1.13, "standard_error": 0.088, "cells": 126, "mean_from_the_stack_with_no_layer": -0.873}, "r2SCAN": {"vacuum_step_hafnia_less_silica_eV": 1.277, "slab_gap_eV": 2.665, "highest_filled_state_shares": {"O": 0.95, "Si": 0.0, "Hf": 0.04, "Sc": 0.0, "Ba": 0.01}, "lowest_empty_state_shares": {"O": 0.63, "Si": 0.35, "Hf": 0.0, "Sc": 0.0, "Ba": 0.02}, "threshold_shift_V": -2.954, "largest_force_left_eV_per_angstrom": 0.032, "dopants": {"Ba": {"effective_coordination_number": 5.02, "oxygen_bond_angstrom": 2.671, "share_of_its_oxygens_on_Si": 0.21, "share_of_its_oxygens_on_Hf": 0.79}, "Sc": {"effective_coordination_number": 4.73, "oxygen_bond_angstrom": 2.027, "share_of_its_oxygens_on_Si": 0.18, "share_of_its_oxygens_on_Hf": 0.73}}, "Si_O_Si_bridges": 45, "oxygens_on_one_Si": 5, "O_O_bonds": 0}, "structure_from_the_learned_potentials": {"cell_angstrom": [10.5, 10.5, 29.0], "elements": "O O O O Si O O Si Si Si O O Si O O O O Si Si O O O O O Si Si O Si O O O O O Si Si Si O Si Si Si Si O O O O O O Si O O O O O O O O O O Si Si Si O O Si O O Si O O O Si O O O Hf O O Hf O O O Hf O O Hf O Hf Hf O O O O Hf Hf Hf O O O Hf Hf O O O O O O O Hf Hf Hf Hf O O Hf Hf O O O O Hf O O Hf Hf O Hf O Hf O O O Hf O O O O O O Hf O O O O O Sc Ba Ba O O O Ba O Ba O Sc O O O Ba Ba O", "tags": "01001011111001110110111010011010100000000111001001101010000100000110111021211212122221222112111221122222221111111222111112112112121212122222121111111111111111111", "positions_angstrom": [[6.782, 2.084, 7.265], [9.63, 8.385, 10.388], [2.41, 1.189, 8.062], [6.141, 0.869, 5.025], [1.128, 5.924, 11.775], [6.708, 7.78, 6.294], [3.89, 8.061, 11.17], [9.526, 0.704, 11.596], [9.89, 5.222, 9.521], [3.99, 9.602, 11.647], [0.403, 4.637, 12.526], [4.824, 8.987, 5.146], [7.979, 6.825, 6.712], [3.778, 2.803, 12.243], [4.635, 5.847, 9.997], [8.28, 4.048, 12.809], [10.348, 5.186, 7.947], [2.489, 0.44, 9.488], [8.374, 7.672, 9.624], [9.706, 1.882, 7.668], [9.906, 2.085, 12.299], [8.601, 8.069, 12.842], [8.54, 6.083, 9.971], [5.014, 4.557, 7.462], [6.754, 10.062, 10.815], [10.426, 5.354, 6.332], [1.465, 5.712, 5.88], [9.595, 3.699, 12.009], [1.96, 9.441, 9.201], [2.702, 5.34, 8.158], [0.678, 5.918, 10.23], [10.083, 3.88, 5.775], [7.956, 0.218, 11.752], [9.359, 0.531, 8.502], [7.016, 2.098, 5.652], [4.957, 0.007, 5.753], [5.346, 5.989, 5.204], [6.513, 0.741, 8.122], [1.21, 9.049, 7.786], [5.143, 7.518, 5.813], [9.977, 2.309, 6.121], [7.111, 8.618, 10.119], [10.386, 9.962, 12.302], [2.148, 8.703, 15.261], [9.336, 6.486, 5.836], [7.905, 10.429, 8.141], [1.966, 1.712, 10.45], [2.366, 6.455, 7.031], [0.948, 1.643, 5.786], [5.602, 9.919, 11.946], [6.3, 0.754, 9.753], [7.331, 5.355, 6.901], [0.622, 7.358, 12.406], [8.602, 1.874, 5.312], [3.814, 3.438, 9.555], [1.222, 7.476, 7.576], [6.362, 3.542, 5.252], [3.753, 7.246, 6.677], [2.174, 0.802, 6.466], [4.209, 6.478, 11.518], [5.979, 4.816, 6.182], [10.334, 9.829, 8.061], [5.356, 10.391, 7.351], [4.13, 4.898, 8.778], [1.809, 9.721, 6.438], [2.718, 5.787, 11.887], [3.236, 2.648, 10.816], [3.577, 0.885, 5.646], [9.707, 0.852, 10.022], [5.129, 6.269, 12.778], [9.918, 8.357, 11.986], [8.545, 7.534, 8.031], [7.679, 5.617, 22.148], [7.994, 4.745, 19.054], [2.428, 6.736, 22.445], [2.534, 6.918, 20.237], [0.372, 4.566, 18.553], [9.43, 1.484, 22.446], [4.305, 6.705, 18.304], [7.677, 8.143, 21.956], [5.947, 6.919, 20.352], [4.178, 4.152, 23.545], [4.169, 2.896, 21.962], [5.928, 8.108, 23.908], [2.427, 1.487, 22.446], [7.082, 2.235, 17.775], [5.93, 6.734, 22.44], [4.177, 9.401, 23.543], [2.43, 5.302, 23.975], [3.804, 9.355, 17.982], [2.01, 6.326, 16.46], [0.675, 8.142, 21.959], [7.679, 8.453, 19.933], [2.516, 0.34, 18.553], [2.43, 5.626, 18.413], [5.931, 5.3, 23.968], [0.676, 2.893, 21.964], [0.939, 9.572, 17.868], [7.471, 2.835, 19.648], [5.929, 1.485, 22.445], [9.429, 2.857, 23.916], [2.425, 8.109, 23.914], [5.928, 0.049, 23.971], [2.429, 0.051, 23.972], [4.177, 0.37, 22.153], [7.677, 2.892, 21.961], [5.55, 4.032, 19.197], [5.203, 3.282, 17.087], [9.456, 6.014, 18.424], [0.844, 2.958, 19.728], [4.139, 8.266, 19.723], [7.663, 0.61, 14.836], [4.124, 1.678, 18.132], [0.678, 9.398, 23.543], [7.679, 9.397, 23.541], [9.429, 0.047, 23.973], [2.396, 9.513, 20.109], [0.735, 7.141, 18.462], [9.978, 9.205, 15.265], [8.159, 9.301, 14.464], [9.453, 6.996, 20.299], [7.679, 0.368, 22.154], [0.759, 7.924, 16.499], [6.189, 5.849, 18.591], [9.427, 8.106, 23.911], [0.586, 8.564, 19.86], [2.406, 1.584, 20.322], [7.68, 4.151, 23.541], [5.98, 9.369, 19.576], [9.427, 5.3, 23.97], [6.811, 8.305, 15.364], [0.679, 4.149, 23.548], [1.179, 1.213, 15.015], [5.927, 2.86, 23.913], [9.631, 6.569, 16.479], [0.679, 0.366, 22.153], [0.68, 5.615, 22.154], [2.427, 2.86, 23.918], [9.43, 6.734, 22.441], [4.17, 8.145, 21.959], [7.665, 7.277, 18.288], [4.177, 5.619, 22.153], [5.95, 1.744, 20.394], [3.465, 4.262, 17.205], [1.408, 10.076, 14.117], [7.768, 5.867, 14.71], [6.279, 2.2, 13.298], [3.838, 0.134, 10.33], [4.93, 2.559, 15.308], [9.324, 9.551, 19.668], [5.948, 10.406, 17.192], [6.152, 5.097, 16.671], [4.196, 7.2, 15.414], [1.151, 1.842, 18.122], [4.125, 2.767, 19.937], [9.387, 2.19, 20.057], [9.629, 3.839, 10.352], [3.026, 10.031, 12.815], [9.719, 0.98, 16.877], [2.417, 3.313, 14.918], [2.567, 4.122, 19.798]]}, "structure_after_r2SCAN": {"cell_angstrom": [10.5, 10.5, 29.0], "elements": "O O O O Si O O Si Si Si O O Si O O O O Si Si O O O O O Si Si O Si O O O O O Si Si Si O Si Si Si Si O O O O O O Si O O O O O O O O O O Si Si Si O O Si O O Si O O O Si O O O Hf O O Hf O O O Hf O O Hf O Hf Hf O O O O Hf Hf Hf O O O Hf Hf O O O O O O O Hf Hf Hf Hf O O Hf Hf O O O O Hf O O Hf Hf O Hf O Hf O O O Hf O O O O O O Hf O O O O O Sc Ba Ba O O O Ba O Ba O Sc O O O Ba Ba O", "tags": "01001011111001110110111010011010100000000111001001101010000100000110111021211212122221222112111221122222221111111222111112112112121212122222121111111111111111111", "positions_angstrom": [[6.782, 2.084, 7.265], [9.776, 8.376, 10.279], [2.41, 1.189, 8.062], [6.141, 0.869, 5.025], [1.267, 5.925, 11.712], [6.708, 7.78, 6.294], [4.003, 8.049, 11.104], [9.61, 0.718, 11.572], [9.957, 5.227, 9.529], [4.08, 9.605, 11.524], [0.558, 4.623, 12.442], [4.824, 8.987, 5.146], [7.979, 6.825, 6.712], [3.818, 2.877, 12.231], [4.727, 5.861, 9.916], [8.42, 4.093, 12.724], [10.348, 5.186, 7.947], [2.568, 0.408, 9.469], [8.457, 7.675, 9.632], [9.706, 1.882, 7.668], [10.024, 2.09, 12.259], [8.727, 8.069, 12.678], [8.62, 6.09, 9.991], [5.014, 4.557, 7.462], [6.839, 10.075, 10.811], [10.426, 5.354, 6.332], [1.465, 5.712, 5.88], [9.736, 3.698, 11.967], [1.97, 9.432, 9.187], [2.702, 5.34, 8.158], [0.774, 5.911, 10.177], [10.083, 3.88, 5.775], [8.05, 0.204, 11.751], [9.359, 0.531, 8.502], [7.016, 2.098, 5.652], [4.957, 0.007, 5.753], [5.346, 5.989, 5.204], [6.513, 0.741, 8.122], [1.21, 9.049, 7.786], [5.143, 7.518, 5.813], [9.977, 2.309, 6.121], [7.213, 8.637, 10.118], [10.507, 9.971, 12.179], [2.346, 8.768, 14.992], [9.336, 6.486, 5.836], [7.905, 10.429, 8.141], [2.067, 1.638, 10.473], [2.366, 6.455, 7.031], [0.948, 1.643, 5.786], [5.669, 9.922, 11.905], [6.376, 0.787, 9.759], [7.331, 5.355, 6.901], [0.769, 7.368, 12.314], [8.602, 1.874, 5.312], [3.787, 3.45, 9.535], [1.222, 7.476, 7.576], [6.362, 3.542, 5.252], [3.753, 7.246, 6.677], [2.174, 0.802, 6.466], [4.338, 6.479, 11.452], [5.979, 4.816, 6.182], [10.334, 9.829, 8.061], [5.356, 10.391, 7.351], [4.13, 4.898, 8.778], [1.809, 9.721, 6.438], [2.853, 5.78, 11.794], [3.245, 2.686, 10.829], [3.577, 0.885, 5.646], [9.723, 0.892, 9.997], [5.316, 6.248, 12.652], [10.069, 8.362, 11.881], [8.545, 7.534, 8.031], [7.924, 5.745, 21.826], [8.239, 4.858, 18.762], [2.672, 6.864, 22.123], [2.764, 7.049, 19.92], [0.622, 4.685, 18.264], [9.674, 1.612, 22.124], [4.547, 6.833, 18.013], [7.921, 8.271, 21.634], [6.199, 7.045, 20.034], [4.422, 4.28, 23.223], [4.414, 3.023, 21.64], [6.172, 8.236, 23.586], [2.671, 1.615, 22.124], [7.324, 2.363, 17.476], [6.174, 6.862, 22.118], [4.421, 9.529, 23.221], [2.674, 5.43, 23.653], [4.025, 9.462, 17.645], [2.218, 6.378, 16.192], [0.919, 8.27, 21.637], [7.915, 8.561, 19.615], [2.749, 0.461, 18.229], [2.649, 5.746, 18.185], [6.175, 5.428, 23.647], [0.92, 3.021, 21.642], [1.18, 9.677, 17.565], [7.706, 2.957, 19.363], [6.173, 1.613, 22.123], [9.673, 2.985, 23.595], [2.67, 8.237, 23.592], [6.172, 0.177, 23.65], [2.673, 0.179, 23.651], [4.422, 0.498, 21.831], [7.922, 3.02, 21.639], [5.807, 4.141, 18.912], [5.454, 3.393, 16.822], [9.688, 6.117, 18.145], [1.09, 3.07, 19.423], [4.381, 8.403, 19.414], [7.854, 0.741, 14.612], [4.355, 1.79, 17.823], [0.922, 9.526, 23.222], [7.923, 9.525, 23.22], [9.673, 0.175, 23.651], [2.645, 9.637, 19.789], [0.963, 7.254, 18.171], [10.157, 9.275, 15.012], [8.331, 9.434, 14.237], [9.688, 7.134, 19.981], [7.923, 0.496, 21.833], [0.972, 7.987, 16.219], [6.427, 5.962, 18.312], [9.671, 8.234, 23.589], [0.827, 8.694, 19.554], [2.641, 1.698, 19.988], [7.924, 4.279, 23.22], [6.218, 9.479, 19.247], [9.671, 5.428, 23.649], [6.997, 8.462, 15.15], [0.923, 4.277, 23.226], [1.28, 1.305, 14.857], [6.171, 2.988, 23.591], [9.871, 6.617, 16.181], [0.923, 0.494, 21.832], [0.924, 5.743, 21.833], [2.671, 2.987, 23.596], [9.674, 6.862, 22.12], [4.414, 8.273, 21.637], [7.906, 7.373, 17.967], [4.421, 5.747, 21.832], [6.184, 1.852, 20.067], [3.736, 4.393, 16.997], [1.515, 10.184, 13.97], [7.948, 5.994, 14.513], [6.392, 2.343, 13.133], [3.982, 0.044, 10.135], [5.07, 2.632, 15.084], [9.548, 9.672, 19.292], [6.152, 10.55, 16.901], [6.374, 5.209, 16.384], [4.419, 7.291, 15.304], [1.412, 1.992, 17.777], [4.366, 2.879, 19.636], [9.635, 2.295, 19.702], [9.737, 3.821, 10.309], [3.044, 10.129, 12.565], [9.872, 1.013, 16.784], [2.478, 3.446, 14.97], [2.799, 4.24, 19.531]]}, "run_times": ["melt and quench of 2 cells with the learned potential PET-MAD, 64 runs (161 atoms): 2,143 to 4,355 s each on 4 vCPUs (AMD EPYC, Intel Xeon).", "r²SCAN relaxation, 127 runs (161 atoms): 105 to 1,159 s each on 16 vCPUs (AMD EPYC, Intel Xeon).", "HSE06 single point, 4 runs (161 atoms): 403 to 1,160 s each on 16 vCPUs (AMD EPYC, Intel Xeon)."]}